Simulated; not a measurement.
{"material": "amorphous Al₄₉Y₂₄Hf₁₈Zr₉ oxide", "nominal_atomic_percent": {"Al": 18.6, "Hf": 6.83, "O": 62.05, "Y": 9.11, "Zr": 3.42}, "how_its_cells_were_made": "The learned potential PET-MAD-S 1.6 cooled 6 melts of about 101 atoms (starting temperature 3600 to 4300 K) at 80 to 94 K/ps, with its pressure corrected to DFT's, to 45% of their starting temperature, and then to 300 K in a few ps. VASP, in r²SCAN+rVV10 without spin, then relaxed each glass's atoms and volume at 0 K. Springs kept the hot anions from pairing. So fast a quench leaves more disorder than a real glass has, and the composition may really crystallise or unmix.", "cell": "Number 2 of 6. One cell's values scatter about the glass's.", "atoms_in_the_cell": {"Al": 19, "Hf": 7, "O": 64, "Y": 9, "Zr": 4}, "structure": {"method": "A learned potential's quench, last relaxed in r²SCAN+rVV10 by our DFT code.", "cubic_cell_side_angstrom": 10.792, "positions_angstrom": {"Al": [[5.94, 4.07, 2.85], [6.3, 2.55, 5.87], [10.42, 5.49, 8.45], [6.59, 7.76, 0.76], [3.68, 0.01, 2.25], [6.34, 0.94, 3.68], [5.43, 7.32, 7.5], [1.27, 4.54, 0.11], [4.29, 0.7, 7.09], [1.88, 7.68, 3.45], [7.27, 4.47, 8.03], [5.26, 2.26, 9.11], [4.64, 2.41, 1.14], [7.94, 6.59, 3.43], [9.66, 0.67, 5.47], [8.92, 2.15, 3.01], [8.03, 9.3, 3.22], [0.02, 1.76, 0.75], [3.0, 4.87, 2.81]], "Hf": [[2.07, 9.89, 5.5], [0.83, 2.64, 8.29], [2.35, 8.03, 8.16], [10.25, 9.67, 8.22], [5.32, 10.03, 9.42], [3.23, 7.7, 0.82], [1.66, 5.03, 5.78]], "O": [[0.64, 8.86, 4.14], [6.26, 0.99, 9.93], [6.55, 6.03, 7.95], [6.41, 9.88, 3.85], [4.89, 1.2, 2.71], [10.43, 5.18, 0.57], [8.97, 9.29, 9.75], [3.28, 6.62, 2.73], [8.99, 5.53, 4.53], [9.02, 2.17, 4.78], [5.64, 10.44, 7.46], [0.61, 0.65, 5.27], [10.5, 5.52, 6.67], [0.98, 6.28, 4.14], [4.04, 6.84, 8.44], [6.4, 3.34, 1.27], [3.14, 9.56, 7.26], [1.15, 2.66, 10.55], [2.59, 5.87, 10.77], [1.54, 4.34, 1.98], [3.32, 0.78, 5.63], [1.07, 8.93, 9.49], [9.2, 2.07, 0.1], [0.6, 0.64, 8.53], [7.88, 6.82, 0.0], [6.35, 8.4, 8.62], [7.69, 1.04, 2.46], [9.21, 9.47, 1.8], [3.87, 0.89, 8.82], [5.16, 2.36, 7.24], [8.9, 3.79, 2.41], [0.96, 4.59, 9.05], [4.06, 9.1, 2.05], [10.58, 1.67, 2.54], [8.23, 8.03, 4.52], [2.19, 0.16, 3.24], [6.71, 0.92, 5.45], [1.35, 8.13, 1.72], [0.72, 8.85, 6.8], [8.73, 5.05, 8.8], [3.0, 4.3, 4.47], [4.25, 3.87, 2.19], [5.1, 6.84, 0.55], [4.22, 3.13, 10.29], [9.96, 2.98, 7.45], [3.58, 9.02, 10.03], [2.11, 6.58, 6.81], [9.09, 0.01, 6.96], [9.45, 6.73, 2.4], [10.22, 7.08, 9.09], [0.5, 0.06, 0.76], [3.08, 8.48, 4.54], [6.45, 3.69, 9.31], [3.52, 0.93, 0.77], [6.18, 2.92, 4.15], [6.41, 9.43, 0.25], [6.38, 5.69, 3.35], [7.05, 7.91, 2.41], [7.43, 3.76, 6.48], [1.9, 3.19, 6.71], [0.31, 3.8, 4.55], [9.24, 10.39, 4.13], [5.64, 7.88, 5.9], [8.84, 8.23, 7.16]], "Y": [[5.12, 7.88, 3.78], [10.16, 7.75, 0.49], [10.13, 7.5, 5.45], [7.15, 9.63, 6.13], [2.15, 0.07, 10.06], [8.02, 0.16, 0.33], [4.63, 5.24, 9.93], [8.24, 4.05, 0.24], [2.02, 2.17, 4.49]], "Zr": [[10.48, 5.06, 2.77], [0.15, 10.34, 2.78], [8.12, 7.3, 8.81], [9.38, 3.94, 5.72]]}}, "density": {"method": "The volume that VASP's r²SCAN+rVV10 gave after the learned potential's quench.", "known_error": "It was 4% from the measured density (root mean square) in 45 oxide glasses and dense films.", "g_per_cm3": 5.22}, "thermal_conductivity": {"method": "Calculated by the harmonic theory of Allen and Feldman, in r²SCAN+rVV10 without spin, by our plane-wave PAW DFT code. That relaxed the cell's atoms again at its volume, to 0.003 eV/Å, and found its force constants by perturbation theory, at 500 eV and Γ. They were interpolated to 4×4×4 wavevectors, with the long-ranged forces of the Born charges. A mode's diffusivity sums its couplings to the others by the heat flux, and we gave that sum's delta function a Gaussian's standard deviation of 1.2 meV, which is four spacings of the lower half of the modes. The modes have Bose–Einstein statistics, and the structure is frozen at every temperature. Anharmonicity, the long free paths of sound waves, any electrons' heat and a film's interfaces are left out.", "known_error": "It usually reads low, and it failed its check on films. For about 55 bulk oxide glasses at room temperature, it gave a median 0.8 of the measured value, and 0.65 to 1.1 for eight in ten. About a quarter of those were measured as diffusivities, which we multiplied by our own heat capacities. For 19 oxide and nitride films the median was 0.8 too, but that range was 0.5 to 1.6, and it predicted the changes between one laboratory's films no better than assuming none. In–Zn and In–Ga–Zn oxides read 0.45 to 0.75, and no oxide of Hf or Zr could be checked. Other temperatures are nearly unchecked, and the cold values can be much lower still, as Si₃N₄'s was at 100 K.", "at_300_k_w_per_m_k": 0.931, "along_x_y_and_z_at_300_k_w_per_m_k": [0.881, 0.988, 0.923], "by_temperature_w_per_m_k": {"100 K": 0.42, "150 K": 0.608, "200 K": 0.75, "250 K": 0.855, "300 K": 0.931, "400 K": 1.03, "500 K": 1.08, "600 K": 1.12}}, "dielectric_response": {"method": "Perturbation theory in r²SCAN+rVV10 by our DFT code, on a shifted 2×2×2 mesh, with the ions' part from the harmonic modes at Γ. One soft mode can dominate that part in a cell.", "known_error": "These weren't themselves checked against measurements. In 356 oxide cells both constants were a median 2% above those of a method in VASP, whose static constant erred by about 25% against measured oxides. That one was 1.6 to 1.8 times too high for five of nine films with much La or Zr, and only 0.4 to 0.6 of the four highest measured constants, those of Nb₂O₅, SrTa₂O₆, LaLuO₃ and a bismuth borate.", "electronic_dielectric_constant": 3.54, "static_dielectric_constant": 13.3, "mean_born_charges_e": {"Al": 2.83, "Hf": 4.54, "O": -2.16, "Y": 3.77, "Zr": 4.62}}, "run_times": ["r²SCAN+rVV10 relaxation, perturbation theory with a field and Allen–Feldman sums in our DFT code (103 atoms): 655 s on 16 vCPUs (AMD EPYC)."]}